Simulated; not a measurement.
{"formula": "SrVF6", "space_group": "P-1", "property": "magnetic ground state among collinear orders", "method": {"name": "r²SCAN+U (U = 1 eV on V)", "program": "dft", "known_error": "On oxides and halides with a U in our tests, it told rightly whether a magnet has a net moment or is an antiferromagnet in 158 of 184, missed measured ordered moments by 0.3 μB on average, and gave an order to 10 of 11 that really have none. Its competing phases and elements may have used one too. Put on one zero, their energies agreed within 0.13 meV per atom in nine of ten, but about one magnetic run in fifty ended in another state."}, "notes": ["The moments are spins alone, and a site's is that within a sphere whose radius is about 0.4 of its atom's shortest bond.", "In our tests on five chlorides and bromides, the gap in r²SCAN with a U was up to 1.5 eV too narrow. We have tested no fluoride, whose gap may be several eV too narrow.", "A U can give moments to a compound with one d electron that really has none, as it does the metal SrVO₃, and VO₂, whose ions really pair.", "With a U, an order of the d orbitals can distort a crystal far more than it really does."], "caution": "Some of these results are doubtful; see the notes after them.", "values": {"magnetic_order": "ferromagnetic", "kind_of_order_is_decided_in_this_method": false, "net_moment_μB_per_formula_unit": 1.0, "magnetisation_T": 0.12, "site_moments_μB": {"V": 0.77}, "list_of_orders": [{"order": "parallel spins", "energy_meV_per_magnetic_atom": 0}, {"order": "spins opposed in none of the V–V pairs at 4.63 Å, none at 4.65 Å and all at 4.82 Å", "energy_meV_per_magnetic_atom": 0.1}, {"order": "spins opposed in all of the V–V pairs at 4.63 Å, none at 4.65 Å and none at 4.82 Å", "energy_meV_per_magnetic_atom": 0.1}, {"order": "spins opposed in all of the V–V pairs at 4.63 Å, none at 4.65 Å and all at 4.82 Å", "energy_meV_per_magnetic_atom": 0.2}]}, "structure": {"cell": {"a": 4.626, "b": 4.646, "c": 4.819, "alpha": 98.12, "beta": 98.09, "gamma": 98.47}, "sites": [["Sr", "1a", 0, 0, 0], ["V", "1h", 0.5, 0.5, 0.5], ["F", "2i", 0.1886, 0.2582, 0.5767], ["F", "2i", 0.2504, 0.5717, 0.1878], ["F", "2i", 0.4251, 0.8165, 0.747]], "relaxed_in": "r²SCAN+U (U = 1 eV on V)", "starting_structure": "a calculated one, made by putting other elements into a structure from the Materials Project or the Crystallography Open Database and relaxing it with the learned potential PET-OMat"}, "ground_state": {"method": "r²SCAN+U", "program": "dft", "energy_above_hull_meV_per_atom": 0}, "notes_on_the_results": {"notes": ["By their coarse meshes of k-points, the list's energies can be several meV off.", "The lowest orders that were compared lie within 1 meV per magnetic atom of each other, so in this method the crystal would order only below about 10 K, if at all, unless other pairs of spins couple more strongly.", "The crystal's relaxation moved far from the starting structure.", "The crystal's relaxation began in space group R-3 with 8 atoms in the primitive cell, and didn't keep that symmetry.", "The magnetic order is undecided, since the lowest states are too close to rank with confidence. One of them has opposed spins and no net moment, and the values are for another.", "This is the lowest state found from 13 collinear starts. The list's distances and energies, per V, are from rougher runs with fewer k-points, on the structure relaxed from parallel spins. With the full k-points, and relaxed only where that promised a gain, the best other state lies 0.1 meV per V higher. The gap depends on the order: in r²SCAN+U and on the same k-points, another state, with opposed spins and no net moment, has a gap that is 0.11 eV wider. The list leaves out further states, from +0.3 up.", "The electrons with a U may settle in several states, and this is the lowest that a search found in this cell. The orbitals with a U have less symmetry than the starting structure, and the atoms were free to follow. A run that starts from free atoms' orbitals, with high parallel spins, ends instead in a metal. Before DFT's relaxation, which may have begun from a structure that a learned potential had relaxed, that lies 42 meV per atom above the lowest state that a search of the orbitals finds."]}}